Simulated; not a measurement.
{"material": "amorphous Y₂O₃", "defect": "Sc in place of Y", "method": "These results are calculated by density functional theory, in the hybrid HSE06 unless a key names another functional. The film is modelled by 6 periodic cells, with no surface, which were chosen from 12 for a low energy and a wide gap. First the learned potential PET-MAD-S 1.6 quenched them from the melt at about 600 K/ps, with springs to keep hot anions from pairing. r²SCAN then aged each by keeping whichever of over 100 local disturbances lowered it, and r²SCAN+rVV10 relaxed it to zero stress. Plain r²SCAN then relaxed its atoms once more. Each site is a random Y atom of a cell. The film only relaxes about the defect, and isn't melted or annealed with it, so an impurity that was there during growth may be bonded otherwise. Our plane-wave PAW DFT code relaxed each charge at fixed volume and spin, first in r²SCAN (500 eV) from distorted starts and from the neighbouring charges' structures, and then in HSE06 (450 eV) from the best of those, at the k-point (¼, ¼, ¼), with Γ too for the band edges. Spin–orbit coupling and zero-point motion are left out. Charged cells have Kumagai and Oba's correction, and vertical levels that of Gake et al., both in our own code, with the film's dielectric constants from perturbation theory in r²SCAN, at Γ in one to three of its cells.", "known_error": "In our tests, mostly on vacancies, H and main-group guests in oxides and nitrides, a site's thermodynamic level in HSE06 moved by 0.05 eV in VASP at the same structures (root mean square), by 0.2 in a cell four times as large, and by 0.2 with 60% more starts, which moved a mean of six sites by 0.1. Most hardly moved, and a few by 1 eV or more. Those starts moved HSE06's vertical levels by 0.4 eV, and formation energies in both HSE06 and r²SCAN by 0.2, apart from two sites in Si₃N₄. Where we compared them, HSE06's gaps of such cells lay from about 1.5 eV under measured ones (SiO₂ and AlN) to about 1 over (Nb₂O₅), so whether a level near an edge is in a real film's gap isn't settled.", "check_against_measurements": "In HSE06, eleven vertical levels in amorphous oxides were 0.9 eV from measured absorption, photoemission and detrapping energies (root mean square), which misses our bar of 0.6, though an absorption also has the attraction that these leave out. The error in a change was 1.2 eV, against 2.1 for predicting none. HSE06's thermodynamic levels in two silicate glasses failed against redox potentials in melts: under 80% of pairs were in order, and changes were worse than predicting none. A melt compensates each charge and these cells don't, and the errors follow the defect's charge, by about 1 eV for each unit.", "definitions": "A level is the Fermi level at which two relaxed charges are equal in energy, whatever barrier lies between them. A vertical level keeps the atoms of its first charge, and has no attraction between electron and hole. Each method's edges are its own highest filled and lowest empty levels of the same cell with nothing added. They can be tail states, and they and the film's own traps can lie on the miscoordinated atoms that a fast quench leaves. U is the level at which a charge gains an electron less that at which it loses one. It is given only at sites where every carrier is on or beside the defect, and the spin on the Sc changes in both steps with no bond between anions made or broken, so its mean needn't be the difference of the mean levels. A carrier counts as spread if under about half of it lies in a sphere of 15 atoms' volume. So small a cell can't hold a shallow, hydrogen-like state. A state with no unpaired electron is spin-restricted. Each method has its own state of each charge, which is the lowest that it found, except that one with a spread carrier has to be 0.7 eV lower to count, and one with a carrier trapped elsewhere 0.5 eV. Charges that weren't tried can be lower, as the film itself can trap further carriers. A bond is any contact within 0.45 Å of the covalent radii's sum that no third atom bridges at over 80°. Formation energies have the Fermi level at the method's own valence edge, and exchange atoms with hcp Sc and hcp Y. They leave out what the glass itself gained, where undoing the defect shows a gain. If the Sc held all the change, its formal valence would be the charge plus 3. An atom's spin or share is that in its Voronoi cell.", "charges_tried": ["+1", "0", "−1"], "site": "6 of 6", "place_angstrom": [8.73, 6.05, 7.61], "bonds_of_the_Y_that_was_there_in_r2scan": "O at 2.19, O at 2.20, O at 2.23, O at 2.25, O at 2.29 Å", "the_host_cells_atoms_by_number_of_bonds_in_r2scan": {"O": {"3": 6, "4": 49, "5": 8}, "Y": {"5": 8, "6": 24, "7": 10}}, "structure_before_relaxing_made_from_the_r2scan_host": {"lattice_angstrom": [[11.605, -0.215, 0.183], [-0.215, 11.305, 0.391], [0.176, 0.379, 11.772]], "positions_angstrom": {"O1": [-0.41, 0.93, 12.12], "O2": [6.47, 3.55, 2.12], "O3": [4.42, 1.13, 8.62], "O4": [11.68, 0.71, 3.46], "O5": [8.88, 2.9, -0.3], "O6": [1.23, 11.81, 10.19], "O7": [3.0, 3.74, 3.3], "O8": [2.15, 9.4, 5.01], "O9": [9.16, 2.16, 5.66], "O10": [8.47, 10.74, 4.76], "O11": [7.64, 7.24, 1.96], "O12": [4.98, 7.55, 0.39], "O13": [8.04, 4.28, 8.83], "O14": [4.86, 3.92, 7.53], "O15": [8.66, 6.51, 5.47], "O16": [3.49, 5.86, 12.77], "O17": [0.85, 2.41, 6.83], "O18": [4.83, 4.09, 11.11], "O19": [11.3, 9.47, 8.98], "O20": [5.01, 6.1, 3.46], "O21": [5.11, 1.3, 1.24], "O22": [7.23, 9.46, 10.69], "O23": [4.6, -0.33, 10.94], "O24": [2.34, 4.78, 6.67], "O25": [6.36, 1.34, 4.34], "O26": [8.98, 1.95, 2.37], "O27": [11.36, -3.45, 5.2], "O28": [9.47, 0.13, 8.79], "O29": [1.27, 5.85, 9.19], "O30": [10.18, 9.02, 3.08], "O31": [7.47, 10.83, 1.96], "O32": [4.38, 6.94, 6.11], "O33": [2.37, 1.24, 0.44], "O34": [9.74, 6.92, 9.36], "O35": [5.02, 9.41, 8.68], "O36": [10.98, -0.19, 6.25], "O37": [11.0, 2.53, 9.35], "O38": [3.23, 0.76, 3.18], "O39": [2.44, 7.26, 3.02], "O40": [6.64, 6.77, 8.23], "O41": [6.85, 1.7, 10.5], "O42": [1.17, 6.44, 0.11], "O43": [11.4, 6.46, 3.01], "O44": [8.24, 9.14, 7.31], "O45": [4.02, 2.17, 5.59], "O46": [4.13, 6.34, 9.62], "O47": [10.5, 8.8, 11.59], "O48": [11.62, 3.65, 3.72], "O49": [10.12, 5.8, 12.34], "O50": [1.66, 9.56, 1.69], "O51": [8.98, 4.79, 3.36], "O52": [2.45, 3.23, 9.67], "O53": [2.2, -0.04, 7.03], "O54": [4.93, 9.97, 5.59], "O55": [4.92, 9.47, 2.63], "O56": [7.24, 1.13, 7.72], "O57": [1.97, 8.42, 8.15], "O58": [10.48, 4.89, 6.88], "O59": [6.31, 4.12, 5.04], "O60": [6.84, 8.33, 4.67], "O61": [0.95, 3.95, 12.55], "O62": [1.82, 8.77, -0.97], "O63": [6.85, 6.02, 11.0], "Y64": [6.01, 2.39, 6.48], "Y65": [12.11, 10.28, 11.99], "Y66": [0.63, 9.45, 6.77], "Y67": [9.24, 9.2, 9.6], "Y68": [9.89, -0.1, 2.38], "Y69": [11.25, 1.9, 5.21], "Y70": [2.97, 6.59, 7.81], "Y71": [7.95, 2.93, 3.99], "Y72": [4.27, 2.02, 10.8], "Y73": [4.12, 8.07, 4.18], "Y74": [10.21, 3.65, 1.7], "Y75": [6.04, 11.23, 9.72], "Y76": [6.54, 8.94, 1.12], "Y77": [1.57, 5.32, 2.31], "Y78": [12.02, 4.1, 8.07], "Y79": [7.13, 6.16, 3.88], "Y80": [2.92, 10.37, 9.27], "Y81": [4.12, 4.8, 5.22], "Y82": [3.48, 10.9, 1.71], "Y83": [4.79, 2.4, 3.14], "Y84": [0.05, 0.7, 8.11], "Y85": [0.46, 7.74, 9.99], "Y86": [3.21, 11.25, 5.59], "Y87": [0.73, 8.62, 3.51], "Y88": [3.0, 2.51, 7.56], "Y89": [2.8, 7.74, 0.74], "Y90": [7.24, 1.73, 0.84], "Y91": [6.44, 10.56, 4.01], "Y92": [8.85, 5.36, 10.76], "Y93": [1.61, 2.08, 2.36], "Y94": [0.57, 1.98, -0.86], "Y95": [9.12, 8.68, 5.16], "Y96": [5.59, 5.66, 12.82], "Y97": [9.82, 7.26, 1.63], "Y98": [5.84, 4.81, 9.26], "Y99": [2.65, 5.15, 10.88], "Y100": [10.55, 5.49, 4.78], "Y101": [6.04, 8.44, 6.84], "Y102": [8.75, 2.23, 9.43], "Y103": [8.59, 11.41, 6.92], "Y104": [5.78, 7.83, 10.08], "Sc105": [8.73, 6.05, 7.61]}}, "gap_in_hse06_ev": 5.1, "gap_in_r2scan_ev": 4.08, "levels": [{"charges": "+1/0", "above_valence_edge_in_hse06_ev": 1.01, "below_conduction_edge_in_hse06_ev": 4.09, "above_valence_edge_in_r2scan_ev": 0.28, "notes_on_hse06": ["Here a carrier lies mainly on the film's atoms beyond the defect's first neighbours at charge +1, in a trap that the film has anyway or that the defect made."]}, {"charges": "0/−1", "above_valence_edge_in_hse06_ev": 4.87, "below_conduction_edge_in_hse06_ev": 0.23, "above_valence_edge_in_r2scan_ev": 4.09}], "states_in_hse06": [{"charge": "+1", "unpaired_electrons": 1, "carriers": "some trapped elsewhere in the film", "lowest_of_the_charges_tried_at_fermi_levels": "below 1.01 eV", "formation_energy_in_r2scan_ev": -0.15, "correction_included_in_hse06_ev": 0.04, "bonds_of_the_added_Sc": "O at 2.05, O at 2.07, O at 2.08, O at 2.09, O at 2.23 Å", "atoms_with_most_spin": [{"atom": "O42", "spin": 0.67, "from_the_added_atom_angstrom": 6.4, "bonds": "Y at 2.24, Y at 2.34, Y at 2.37, Y at 2.79 Å"}, {"atom": "O16", "spin": 0.3, "from_the_added_atom_angstrom": 7.4, "bonds": "Y at 2.20, Y at 2.20, Y at 2.23, Y at 2.32 Å"}], "other_minima": [{"uncorrected_energy_over_this_in_hse06_ev": 1.04, "unpaired_electrons": 1, "carriers": "on or beside the defect"}, {"uncorrected_energy_over_this_in_hse06_ev": 1.09, "unpaired_electrons": 1, "carriers": "on or beside the defect"}], "unpaired_electrons_tried_in_either_method": [1], "starts": {"HSE06": 3, "r²SCAN": 9}, "largest_force_ev_per_angstrom": 0.032, "relaxed_positions_of_atoms_that_moved_over_0.15_angstrom": {"O15": [8.6, 6.5, 5.66], "O34": [9.67, 6.89, 9.22], "O42": [1.32, 6.28, 0.31], "Y85": [0.39, 7.81, 9.8]}}, {"charge": "0", "unpaired_electrons": 0, "lowest_of_the_charges_tried_at_fermi_levels": "above 1.01 eV and below 4.87 eV", "formation_energy_in_r2scan_ev": 0.14, "bonds_of_the_added_Sc": "O at 2.05, O at 2.07, O at 2.08, O at 2.10, O at 2.22 Å", "unpaired_electrons_tried_in_either_method": [0], "starts": {"HSE06": 2, "r²SCAN": 9}, "largest_force_ev_per_angstrom": 0.018, "relaxed_positions_of_atoms_that_moved_over_0.15_angstrom": {"O15": [8.61, 6.51, 5.66], "O34": [9.64, 6.88, 9.24]}}, {"charge": "−1", "unpaired_electrons": 1, "carriers": "on or beside the defect", "lowest_of_the_charges_tried_at_fermi_levels": "above 4.87 eV", "formation_energy_in_r2scan_ev": 4.22, "correction_included_in_hse06_ev": 0.14, "bonds_of_the_added_Sc": "O at 2.07, O at 2.07, O at 2.08, O at 2.15, O at 2.32 Å", "atoms_with_most_spin": [{"atom": "Sc105", "spin": 0.24}, {"atom": "Y95", "spin": 0.23, "from_the_added_atom_angstrom": 3.3, "bonds": "O at 2.20, O at 2.21, O at 2.22, O at 2.28, O at 2.33 Å"}, {"atom": "Y67", "spin": 0.11, "from_the_added_atom_angstrom": 3.6, "bonds": "O at 2.14, O at 2.35, O at 2.35, O at 2.40, O at 2.43, O at 2.47 Å"}], "other_minima": [{"uncorrected_energy_over_this_in_hse06_ev": -0.45, "unpaired_electrons": 1, "carriers": "some trapped elsewhere in the film"}], "unpaired_electrons_tried_in_either_method": [1], "starts": {"HSE06": 2, "r²SCAN": 9}, "largest_force_ev_per_angstrom": 0.018, "relaxed_positions_of_atoms_that_moved_over_0.15_angstrom": {"O10": [8.59, 10.6, 4.77], "O11": [7.72, 7.4, 2.08], "O15": [8.6, 6.43, 5.66], "O27": [11.28, -3.35, 5.01], "O30": [10.65, 9.21, 2.39], "O44": [7.83, 9.52, 7.4], "O47": [10.48, 8.71, 11.45], "O50": [1.83, 9.55, 1.65], "O56": [7.26, 1.29, 7.75], "O60": [6.83, 8.3, 4.84], "Y65": [12.0, 10.22, 12.16], "Y67": [9.19, 9.13, 9.43], "Y95": [8.98, 8.61, 5.66], "Y101": [5.9, 8.46, 6.92], "Y103": [8.56, 11.56, 6.91]}}]}